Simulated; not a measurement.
{"formula": "Ta2Nb3Ru3", "space_group": "R3m", "property": "relaxed structure and formation energy", "method": {"name": "r²SCAN", "program": "dft", "known_error": "On alloys and other crystals with few anions or none in our tests, it missed measured formation enthalpies by 0.05 eV per atom and volumes by 1.5% on average. Its competing phases and elements may have used any of our builds. Put on one zero, their energies agreed within 0.13 meV per atom in nine of ten, but about one magnetic run in fifty ended in another state."}, "notes": ["A learned potential took the relaxation's first steps, and DFT finished it. No distortion of lower symmetry was looked for, except any that an order of spins or orbitals brings, so the crystal may be unstable against one.", "The values with spin–orbit coupling rest on a further run, with no atom moved. All the others leave it out.", "The hull is built from a list of measured and predicted phases of these elements, in the same method. Most of those were relaxed by a learned potential and then loosely by DFT, which in a few left the potential's cell as it was.", "In our tests the cohesive energies of 22 transition metals missed by 0.4 eV per atom on average, and a compound carries its elements' errors in proportion.", "The states at the Fermi level are averaged over about 0.1 eV.", "A label such as Ta1 counts that element's sites, in the structure's order.", "The formation energy is relative to bcc Ta, bcc Nb and hcp Ru.", "Our list of phases has no other structure of this formula, so none was compared."], "structure": {"cell": {"a": 4.497, "c": 22.122}, "sites": [["Ta", "3a", 0, 0, 0], ["Ta", "3a", 0, 0, 0.4998], ["Nb", "3a", 0, 0, 0.1248], ["Nb", "3a", 0, 0, 0.2488], ["Nb", "3a", 0, 0, 0.7507], ["Ru", "3a", 0, 0, 0.3715], ["Ru", "3a", 0, 0, 0.625], ["Ru", "3a", 0, 0, 0.878]], "relaxed_in": "r²SCAN", "before_relaxation": {"source": "a calculated one from the Alexandria database", "space_group": "R3m", "cell": {"a": 4.524, "c": 22.286}, "sites": [["Ta", "3a", 0, 0, 0], ["Ta", "3a", 0, 0, 0.4997], ["Nb", "3a", 0, 0, 0.1247], ["Nb", "3a", 0, 0, 0.2486], ["Nb", "3a", 0, 0, 0.7508], ["Ru", "3a", 0, 0, 0.3712], ["Ru", "3a", 0, 0, 0.6251], ["Ru", "3a", 0, 0, 0.8782]]}}, "values": {"formation_energy_eV_per_atom": -0.333, "energy_above_hull_meV_per_atom": 7, "cohesive_energy_eV_per_atom": 7.1, "band_gap_eV": 0.0, "states_at_fermi_level_per_eV_per_atom": 0.36, "unenhanced_sommerfeld_coefficient_mJ_per_K2_per_mol_of_atoms": 0.85, "density_g_per_cm3": 12.13, "volume_Å3_per_atom": 16.15, "magnetic_order": "none", "formation_energy_with_spin_orbit_eV_per_atom": -0.338, "band_gap_with_spin_orbit_eV": 0.0, "states_at_fermi_level_with_spin_orbit_per_eV_per_atom": 0.37, "dimensions_of_bonding": 3, "is_polar": true, "nearest_neighbours_Å": {"Ta–Ru": 2.7, "Nb–Ru": 2.71, "Nb–Nb": 2.74, "Ta–Nb": 2.76}, "neighbours": {"Ta1": "7 Ru (1 at 2.70, 3 at 2.73 and 3 at 2.76 Å) and 7 Nb (1 at 2.76, 3 at 3.19 and 3 at 3.20 Å)", "Ta2": "9 Nb (3 at 2.76 and 6 at 3.17 Å) and 5 Ru (1 at 2.77, 3 at 2.78 and 1 at 2.84 Å)", "Nb1": "4 Nb (1 at 2.74 and 3 at 2.75 Å), 4 Ta at 2.76 Å and 6 Ru at 3.23 Å", "Nb2": "7 Ru (1 at 2.71, 3 at 2.73 and 3 at 2.76 Å), 1 Nb at 2.74 Å and 6 Ta (3 at 3.17 and 3 at 3.20 Å)", "Nb3": "3 Nb at 2.75 Å, 5 Ru (1 at 2.78, 3 at 2.79 and 1 at 2.82 Å) and 6 Ta (3 at 3.17 and 3 at 3.19 Å)", "Ru1 and Ru3": "7 Nb (4 at 2.71 to 2.82 and 3 at 3.23 Å), 4 Ta at 2.70 to 2.84 Å and 3 Ru at 3.14 to 3.15 Å", "Ru2": "4 Ta (3 at 2.76 and 1 at 2.77 Å), 4 Nb (3 at 2.76 and 1 at 2.78 Å) and 6 Ru (3 at 3.14 and 3 at 3.15 Å)"}, "lowest_mixture_of_other_formulas": [{"formula": "Nb2Ru", "space_group": "P-3m1", "share_of_atoms": 0.375, "formation_energy_eV_per_atom": -0.275, "structure_is_from": "OQMD"}, {"formula": "TaNbRu", "space_group": "P3m1", "share_of_atoms": 0.375, "formation_energy_eV_per_atom": -0.347, "structure_is_from": "OQMD"}, {"formula": "TaRu", "space_group": "P2/m", "share_of_atoms": 0.25, "formation_energy_eV_per_atom": -0.429, "structure_is_from": "our own calculations"}], "energy_above_that_mixture_meV_per_atom": 7}, "notes_on_the_results": {"notes": ["The relaxed crystal is itself among the listed phases, one from Alexandria.", "No lower state came from starting with parallel spins."]}, "run_times": {"relaxation_and_ground_state": ["The learned potential PET-MAD, first guess at the structure, which DFT may not use (8 atoms): 10 s on 4 vCPUs (AMD EPYC).", "r²SCAN single point, 5 runs (8 atoms): from 11 s (256 k-points, light settings) to 23 s (864 k-points) on 4 vCPUs (AMD EPYC), summing to 79 s.", "r²SCAN relaxation, 2 runs (8 atoms): 12 s (338 k-points, 6 steps) and 19 s (864 k-points, 5 steps) on 16 vCPUs (AMD EPYC).", "r²SCAN single point with band energies (8 atoms, 392 k-points, bands at 180 k-points): 12 s on 16 vCPUs (AMD EPYC).", "r²SCAN single point with density of states (8 atoms, 196 k-points, 1,568-point k-mesh for the density of states): 27 s on 4 vCPUs (AMD EPYC).", "r²SCAN+SOC single point with density of states (8 atoms, 196 k-points, 1,568-point k-mesh for the density of states): 29 s on 16 vCPUs (AMD EPYC).", "Together these used 27 vCPU-minutes."]}}